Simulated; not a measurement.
{"formula": "Cs3Pb2NpS6", "space_group": "C2/m", "property": "relaxed structure and formation energy", "method": {"name": "r²SCAN+rVV10", "program": "dft", "known_error": "On compounds of Pa to Cm in our tests, with or without rVV10, it missed over 50 measured formation enthalpies by 0.07 to 0.08 eV per atom and 147 volumes by 2.2% on average."}, "notes": ["A learned potential took the relaxation's first steps, and DFT finished it. No distortion of lower symmetry was looked for, except any that an order of spins or orbitals brings, so the crystal may be unstable against one.", "The values with spin–orbit coupling rest on a further run, with no atom moved and the spins started along c. All the others leave it out. With Pa to Cm we haven't tested the coupling's effect on the formation energy against measurement, and it can differ much between functionals and between programs.", "The hull is built from a list of measured and predicted phases of these elements, in the same method. Most of those were relaxed by a learned potential and then loosely by DFT, which in a few left the potential's cell as it was.", "In our tests the cohesive energies of Th to Cm missed by up to 1 eV per atom.", "Without spin–orbit coupling, which lowers free atoms of Tl, Pb, Bi and Po, the cohesive energy is too high.", "A label such as Cs1 counts that element's sites, in the structure's order.", "The formation energy is relative to bcc Cs, fcc Pb, α-Np and orthorhombic S₈.", "Our list of phases has no other structure of this formula, so none was compared.", "A partly filled 5f shell has several states in r²SCAN, and a calculation can end in one that is up to 0.1 eV per atom above the lowest, with another gap and another ranking of the magnetic orders.", "The moments on neptunium are the spins alone, without the orbital moment, which opposes the spin and is usually as large or larger. The real moments on neptunium, and their order, may be quite different, or they may vanish.", "Neptunium has no stable isotope, so this crystal is radioactive.", "With spin–orbit coupling a gap in r²SCAN+rVV10 is usually too narrow, so it needn't be nearer the real one than the gap without.", "r²SCAN+rVV10 can choose the wrong magnetic order, or give one to a crystal that really has none."], "caution": "Some of these results are doubtful; see the notes after them.", "structure": {"cell": {"a": 7.356, "b": 12.686, "c": 8.228, "beta": 107.07}, "sites": [["Cs", "2a", 0, 0, 0], ["Cs", "4g", 0, 0.3205, 0], ["Pb", "4h", 0, 0.1647, 0.5], ["Np", "2d", 0, 0.5, 0.5], ["S", "4i", 0.2661, 0, 0.6927], ["S", "8j", 0.2106, 0.3496, 0.6846]], "relaxed_in": "r²SCAN+rVV10", "before_relaxation": {"source": "a calculated one from the Alexandria database", "space_group": "C2/m", "cell": {"a": 7.451, "b": 12.862, "c": 8.297, "beta": 107.21}, "sites": [["Cs", "2a", 0, 0, 0], ["Cs", "4g", 0, 0.3235, 0], ["Pb", "4h", 0, 0.1656, 0.5], ["Np", "2d", 0, 0.5, 0.5], ["S", "4i", 0.2671, 0, 0.6887], ["S", "8j", 0.2099, 0.3512, 0.6841]]}}, "values": {"formation_energy_eV_per_atom": -1.289, "energy_above_hull_meV_per_atom": 10, "cohesive_energy_eV_per_atom": 3.95, "band_gap_eV": 0.83, "gap_is_direct": true, "least_direct_gap_eV": 0.83, "density_g_per_cm3": 5.62, "volume_Å3_per_atom": 30.58, "magnetic_order": "antiferromagnetic", "kind_of_order_is_decided_in_this_method": true, "net_moment_μB_per_formula_unit": 0.0, "formation_energy_with_spin_orbit_eV_per_atom": -1.251, "band_gap_with_spin_orbit_eV": 0.69, "dimensions_of_bonding": 3, "is_polar": false, "nearest_neighbours_Å": {"Np–S": 2.64, "Pb–S": 2.96, "Cs–S": 3.41}, "neighbours": {"Cs1": "6 S (4 at 3.42 and 2 at 3.62 Å)", "Cs2": "6 S (2 at 3.41, 2 at 3.46 and 2 at 3.56 Å)", "Pb": "6 S (2 at 2.96, 2 at 2.97 and 2 at 2.98 Å) [PbS₆ octahedron, angles 76 to 98°]", "Np": "6 S (4 at 2.64 and 2 at 2.66 Å) [NpS₆ octahedron]", "S1": "1 Np at 2.66 Å, 2 Pb at 2.98 Å and 3 Cs (2 at 3.46 and 1 at 3.62 Å)", "S2": "1 Np at 2.64 Å, 2 Pb at 2.96 and 2.97 Å and 3 Cs (1 at 3.41, 1 at 3.42 and 1 at 3.56 Å)"}, "lowest_mixture_of_other_formulas": [{"formula": "Cs2PbNpS4", "space_group": "P2/m", "share_of_atoms": 0.667, "formation_energy_eV_per_atom": -1.488, "structure_is_from": "Alexandria"}, {"formula": "PbS", "space_group": "Fm-3m", "share_of_atoms": 0.139, "formation_energy_eV_per_atom": -0.671, "structure_is_from": "the Materials Project"}, {"formula": "Cs4PbS4", "space_group": "P2_1/c", "share_of_atoms": 0.125, "formation_energy_eV_per_atom": -1.145, "structure_is_by_analogy": true}, {"formula": "Cs2S3", "space_group": "Cmc2_1", "share_of_atoms": 0.069, "formation_energy_eV_per_atom": -1.021, "structure_is_from": "the Materials Project"}], "energy_above_that_mixture_meV_per_atom": 10}, "notes_on_the_results": {"notes": ["Through its 6 S, Pb shares edges with 3 Pb and 3 Np. Through its 6 S, Np shares edges with 6 Pb. That count leaves out Cs.", "The relaxed crystal is itself among the listed phases, one from Alexandria.", "In its magnetic order, a distortion shifts atoms by up to 0.01 Å, which is averaged out in the structure that is given.", "Its gap is called direct or indirect in the zone of the magnetic cell, which is twice as large as the crystal's primitive cell and folds its bands. r²SCAN puts the filled 5f levels of neptunium too high and the empty ones too low, so the real gap may be much wider than r²SCAN's.", "Spin–orbit coupling changes the gap by at most a third, and on average narrows the direct gaps by under a third of the least one, so the bands are taken not to be inverted by it."]}, "run_times": {"relaxation_and_ground_state": ["The learned potential PET-OMat, first guess at the structure, which DFT may not use (12 atoms): 7 s on 4 vCPUs (AMD EPYC).", "r²SCAN+rVV10 single point, 5 runs (12 atoms): from 42 s (36 k-points, spin-polarised, light settings) to 97 s (3×3×3 k-mesh, spin-polarised) on 4 vCPUs (AMD EPYC), summing to 5.0 min.", "r²SCAN+rVV10 single point, 12 runs (spin-polarised): from 18 s (12 atoms, 42 k-points, light settings) to 5.2 min (24 atoms, 64 k-points) on 16 vCPUs (AMD EPYC), summing to 17 min.", "r²SCAN+rVV10 relaxation, 2 runs (spin-polarised): 2.7 min (12 atoms, 63 k-points, 8 steps) and 7.9 min (24 atoms, 32 k-points, 7 steps) on 16 vCPUs (AMD EPYC).", "r²SCAN+rVV10 single point with band energies, 4 runs (24 atoms, spin-polarised): from 2.3 min (18 k-points, bands at 12 k-points) to 5.3 min (64 k-points, bands at 124 k-points) on 16 vCPUs (AMD EPYC), summing to 17 min.", "r²SCAN+rVV10+SOC single point with band energies, 2 runs (24 atoms, 18 k-points): 32 min (bands at 12 k-points) and 1.7 h (with a search for the band edges over many further k-points) on 16 vCPUs (AMD EPYC).", "Together these used 48 vCPU-hours."]}}